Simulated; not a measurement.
{"series": "Ions by the loss of Cl from MoOₙCl(NMe2), in the gas", "what_changes": "the number of O ligands, n", "about": "These values are gathered from the members' own records, and the series may have further members that aren't given here. A pair of members is compared in the methods that have both. The methods disagree on it if two put it in opposite orders, each by more than any stated margin, and it's otherwise too close to tell if one is within that margin. Signs are counted likewise. A percentage is null where the mean size is within the margin. Agreement between methods doesn't show that they're right.", "quantities": [{"quantity": "the threshold at 0 K of dissociative attachment, with the electron on what is lost, in eV", "methods_and_checks": ["A threshold is the least energy that an electron has to bring for the parts at rest, with no barrier or resonance calculated, and a negative one means that the step gives out energy. Single points in PySCF, in a triple-zeta basis with diffuse functions (quadruple zeta for CCSD(T)), on ωB97X-D3(BJ) structures, with a shared spin–orbit shift and, unless the value is vertical, zero-point energy. A member may never have been made. Each ion has the lowest form that any start reached. Other isomers weren't searched for, and may lie lower. Thresholds of attachment aren't checked against measurements."], "members": [{"member": "e⁻ + MoCl(NMe2) → Mo(NMe2) + Cl⁻", "ωB97M-V": 1.0, "PBE0-D3(BJ)": 1.04, "r²SCAN-D4": 1.04, "B2GP-PLYP-D3(BJ)": 1.15, "CCSD(T)": 1.12}, {"member": "e⁻ + MoOCl(NMe2) → MoO(NMe2) + Cl⁻", "note": "The singlet of MoOCl(NMe2) lies too close to its triplet to be sure of its spin.", "ωB97M-V": 0.89, "PBE0-D3(BJ)": 0.9, "r²SCAN-D4": 0.9, "B2GP-PLYP-D3(BJ)": 0.99, "CCSD(T)": 0.89}, {"member": "e⁻ + MoO2Cl(NMe2) → MoO2(NMe2) + Cl⁻", "ωB97M-V": 0.67, "PBE0-D3(BJ)": 0.82, "r²SCAN-D4": 0.91, "B2GP-PLYP-D3(BJ)": 1.0, "CCSD(T)": 0.81}], "agreement": {"margin": 0.05, "all methods": {"on_each_member's_sign": {"agree": 3, "disagree": 0}, "on_each_pair's_order": {"agree": 2, "disagree": 0, "too_close_to_tell": 1}}, "PBE0-D3(BJ) against ωB97M-V": {"on_each_member's_sign": {"agree": 3, "disagree": 0}, "on_each_pair's_order": {"agree": 3, "disagree": 0}, "mean_difference": 0.0667, "mean_absolute_difference_as_percent_of_the_mean_size": 7.8, "mean_absolute_difference_in_changes_between_members_as_percent_of_their_mean_size": 42.4}, "r²SCAN-D4 against ωB97M-V": {"on_each_member's_sign": {"agree": 3, "disagree": 0}, "on_each_pair's_order": {"agree": 2, "disagree": 0, "too_close_to_tell": 1}, "mean_difference": 0.0967, "mean_absolute_difference_as_percent_of_the_mean_size": 11.3, "mean_absolute_difference_in_changes_between_members_as_percent_of_their_mean_size": 69.7}, "B2GP-PLYP-D3(BJ) against ωB97M-V": {"on_each_member's_sign": {"agree": 3, "disagree": 0}, "on_each_pair's_order": {"agree": 2, "disagree": 0, "too_close_to_tell": 1}, "mean_difference": 0.193, "mean_absolute_difference_as_percent_of_the_mean_size": 22.7, "mean_absolute_difference_in_changes_between_members_as_percent_of_their_mean_size": 69.7}, "CCSD(T) against ωB97M-V": {"on_each_member's_sign": {"agree": 3, "disagree": 0}, "on_each_pair's_order": {"agree": 3, "disagree": 0}, "mean_difference": 0.0867, "mean_absolute_difference_as_percent_of_the_mean_size": 10.2, "mean_absolute_difference_in_changes_between_members_as_percent_of_their_mean_size": 42.4}}}, {"quantity": "the threshold at 0 K of dissociative ionisation, in eV", "methods_and_checks": ["A threshold is the least energy that an electron has to bring for the parts at rest, with no barrier or resonance calculated, and a negative one means that the step gives out energy. Single points in PySCF, in a triple-zeta basis with diffuse functions (quadruple zeta for CCSD(T)), on ωB97X-D3(BJ) structures, with a shared spin–orbit shift and, unless the value is vertical, zero-point energy. A member may never have been made. Each ion has the lowest form that any start reached. Other isomers weren't searched for, and may lie lower. The check that follows covers only the members that are marked as within it. On 16 measured thresholds of dissociative ionisation (of halomethanes, three hydrides and three carbonyls), ωB97M-V is off by a mean of 0.25 eV (2.1%), which passes the limit of 3% that was set beforehand, as do its trends."], "members": [{"member": "e⁻ + MoCl(NMe2) → Mo(NMe2)⁺ + Cl + 2 e⁻", "ωB97M-V": 10.73, "PBE0-D3(BJ)": 10.65, "r²SCAN-D4": 10.67, "B2GP-PLYP-D3(BJ)": 10.8, "CCSD(T)": 10.71}, {"member": "e⁻ + MoOCl(NMe2) → MoO(NMe2)⁺ + Cl + 2 e⁻", "note": "The singlet of MoOCl(NMe2) lies too close to its triplet to be sure of its spin.", "ωB97M-V": 11.59, "PBE0-D3(BJ)": 11.61, "r²SCAN-D4": 11.73, "B2GP-PLYP-D3(BJ)": 11.56, "CCSD(T)": 11.64}, {"member": "e⁻ + MoO2Cl(NMe2) → MoO2(NMe2)⁺ + Cl + 2 e⁻", "ωB97M-V": 12.34, "PBE0-D3(BJ)": 12.31, "r²SCAN-D4": 12.33, "B2GP-PLYP-D3(BJ)": 12.17, "CCSD(T)": 12.23}], "agreement": {"margin": 0.05, "all methods": {"on_each_member's_sign": {"agree": 3, "disagree": 0}, "on_each_pair's_order": {"agree": 3, "disagree": 0}}, "PBE0-D3(BJ) against ωB97M-V": {"on_each_member's_sign": {"agree": 3, "disagree": 0}, "on_each_pair's_order": {"agree": 3, "disagree": 0}, "mean_difference": -0.03, "mean_absolute_difference_as_percent_of_the_mean_size": 0.4, "mean_absolute_difference_in_changes_between_members_as_percent_of_their_mean_size": 6.2}, "r²SCAN-D4 against ωB97M-V": {"on_each_member's_sign": {"agree": 3, "disagree": 0}, "on_each_pair's_order": {"agree": 3, "disagree": 0}, "mean_difference": 0.0233, "mean_absolute_difference_as_percent_of_the_mean_size": 0.6, "mean_absolute_difference_in_changes_between_members_as_percent_of_their_mean_size": 12.4}, "B2GP-PLYP-D3(BJ) against ωB97M-V": {"on_each_member's_sign": {"agree": 3, "disagree": 0}, "on_each_pair's_order": {"agree": 3, "disagree": 0}, "mean_difference": -0.0433, "mean_absolute_difference_as_percent_of_the_mean_size": 0.8, "mean_absolute_difference_in_changes_between_members_as_percent_of_their_mean_size": 14.9}, "CCSD(T) against ωB97M-V": {"on_each_member's_sign": {"agree": 3, "disagree": 0}, "on_each_pair's_order": {"agree": 3, "disagree": 0}, "mean_difference": -0.0267, "mean_absolute_difference_as_percent_of_the_mean_size": 0.5, "mean_absolute_difference_in_changes_between_members_as_percent_of_their_mean_size": 9.9}}}, {"quantity": "the threshold at 0 K of dissociative attachment, with the electron on what remains, in eV", "methods_and_checks": ["A threshold is the least energy that an electron has to bring for the parts at rest, with no barrier or resonance calculated, and a negative one means that the step gives out energy. Single points in PySCF, in a triple-zeta basis with diffuse functions (quadruple zeta for CCSD(T)), on ωB97X-D3(BJ) structures, with a shared spin–orbit shift and, unless the value is vertical, zero-point energy. A member may never have been made. Each ion has the lowest form that any start reached. Other isomers weren't searched for, and may lie lower. Thresholds of attachment aren't checked against measurements."], "members": [{"member": "e⁻ + MoCl(NMe2) → Mo(NMe2)⁻ + Cl", "note": "In the reference determinant of B2GP-PLYP-D3(BJ), Mo(NMe2)⁻ is a mixture of spins (⟨S²⟩ is 6.49, against 6.00 for a pure quintet), which makes B2GP-PLYP-D3(BJ) less sure.", "ωB97M-V": 3.93, "PBE0-D3(BJ)": 4.15, "r²SCAN-D4": 4.21, "B2GP-PLYP-D3(BJ)": 4.15, "CCSD(T)": 3.94}, {"member": "e⁻ + MoOCl(NMe2) → MoO(NMe2)⁻ + Cl", "note": "The singlet of MoOCl(NMe2) lies too close to its triplet to be sure of its spin. In the reference determinant of B2GP-PLYP-D3(BJ), MoO(NMe2)⁻ is a mixture of spins (⟨S²⟩ is 2.22, against 2.00 for a pure triplet), which makes B2GP-PLYP-D3(BJ) less sure.", "ωB97M-V": 3.63, "PBE0-D3(BJ)": 3.8, "r²SCAN-D4": 3.88, "B2GP-PLYP-D3(BJ)": 3.77, "CCSD(T)": 3.57}, {"member": "e⁻ + MoO2Cl(NMe2) → MoO2(NMe2)⁻ + Cl", "ωB97M-V": 2.63, "PBE0-D3(BJ)": 2.94, "r²SCAN-D4": 3.16, "B2GP-PLYP-D3(BJ)": 3.07, "CCSD(T)": 2.75}], "agreement": {"margin": 0.05, "all methods": {"on_each_member's_sign": {"agree": 3, "disagree": 0}, "on_each_pair's_order": {"agree": 3, "disagree": 0}}, "PBE0-D3(BJ) against ωB97M-V": {"on_each_member's_sign": {"agree": 3, "disagree": 0}, "on_each_pair's_order": {"agree": 3, "disagree": 0}, "mean_difference": 0.233, "mean_absolute_difference_as_percent_of_the_mean_size": 6.9, "mean_absolute_difference_in_changes_between_members_as_percent_of_their_mean_size": 10.8}, "r²SCAN-D4 against ωB97M-V": {"on_each_member's_sign": {"agree": 3, "disagree": 0}, "on_each_pair's_order": {"agree": 3, "disagree": 0}, "mean_difference": 0.353, "mean_absolute_difference_as_percent_of_the_mean_size": 10.4, "mean_absolute_difference_in_changes_between_members_as_percent_of_their_mean_size": 21.5}, "B2GP-PLYP-D3(BJ) against ωB97M-V": {"on_each_member's_sign": {"agree": 3, "disagree": 0}, "on_each_pair's_order": {"agree": 3, "disagree": 0}, "mean_difference": 0.267, "mean_absolute_difference_as_percent_of_the_mean_size": 7.9, "mean_absolute_difference_in_changes_between_members_as_percent_of_their_mean_size": 23.1}, "CCSD(T) against ωB97M-V": {"on_each_member's_sign": {"agree": 3, "disagree": 0}, "on_each_pair's_order": {"agree": 3, "disagree": 0}, "mean_difference": 0.0233, "mean_absolute_difference_as_percent_of_the_mean_size": 1.9, "mean_absolute_difference_in_changes_between_members_as_percent_of_their_mean_size": 13.8}}}]}